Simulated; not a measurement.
{"formula": "Sr3Ir2Sn4", "space_group": "C2/m", "property": "Bader charges", "method": {"name": "r²SCAN, with Bader's analysis of the density", "program": "our DFT code", "known_error": "In our tests on over 100 crystals, our DFT code's and VASP's mean charges of an element differed by 0.01 e in the median, and by about 0.3 e at most, in perchlorates, where our DFT code's match a calculation with all the electrons."}, "notes": ["Sites are numbered by element in the order of the structure's list, and are given only where an element's atoms differ by 0.05 e or more.", "A Bader charge is not an oxidation state: in a salt it's usually smaller, and in an alloy it also counts how the atoms share the space.", "Our own script averages the atoms' charges, and gives any maximum of the density on a bond between two like atoms of a non-metal or metalloid to those atoms.", "Electrons between the atoms, as in an electride, count as an atom's unless the density has a maximum there.", "The values leave out spin–orbit coupling."], "structure": {"cell": {"a": 11.948, "b": 4.727, "c": 8.961, "beta": 104.25}, "sites": [["Sr", "2a", 0, 0, 0], ["Sr", "4i", 0.388, 0, 0.3084], ["Ir", "4i", 0.3009, 0, 0.6267], ["Sn", "4i", 0.11, 0, 0.402], ["Sn", "4i", 0.2855, 0, 0.9138]], "relaxed_in": "r²SCAN", "starting_structure": "a calculated one from the Alexandria database"}, "values": {"mean_charges_e": {"Sr": 1.36, "Ir": -1.3, "Sn": -0.37}, "charges_of_unlike_sites_e": {"Sn1": -0.07, "Sn2": -0.67}, "mean_basin_volumes_Å3": {"Sr": 20.3, "Ir": 28.2, "Sn": 32.0}}, "ground_state": {"method": "r²SCAN", "program": "our DFT code", "energy_above_hull_meV_per_atom": 48, "magnetic_order": "none"}, "run_times": {"this_property": ["Our DFT code, r²SCAN single point with Bader charges (9 atoms, 432 k-points): 20 s on 16 vCPUs (AMD EPYC)."]}}